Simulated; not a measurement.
{"formula": "Mn4(C2O4)(PO4)2·2H2O", "space_group": "P2_1/c", "property": "relaxed structure and formation energy", "method": {"name": "r²SCAN+U+rVV10 (U = 1.7 eV on Mn)", "program": "dft", "known_error": "On molecular and organic crystals with hydrogen in our tests, none with a Hubbard U, it put 14 formation energies 0.1 eV per atom below their measured enthalpies, and made volumes 5% too small, on average. Its competing phases and elements may have used any of our builds. Put on one zero, their energies agreed within 0.13 meV per atom in nine of ten, but about one magnetic run in fifty ended in another state."}, "notes": ["The hull is built from a list of measured and predicted phases of these elements, in the same method. Most of those were relaxed by a learned potential and then loosely by DFT, which in a few left the potential's cell as it was.", "The energies of the metals with a U, and of O₂, F₂ and Cl₂, each have a shift that is fitted to measured formation enthalpies.", "A label such as Mn1 counts that element's sites, in the structure's order.", "In our tests on oxides of divalent Mn or Ni, the gap in r²SCAN with a U was mostly too narrow, by up to 1.8 eV.", "r²SCAN+U+rVV10 can choose the wrong magnetic order, or give one to a crystal that really has none."], "values": {"formation_energy_eV_per_atom": -1.873, "energy_above_hull_meV_per_atom": 39, "band_gap_eV": 2.5, "gap_is_direct": false, "least_direct_gap_eV": 2.52, "density_g_per_cm3": 2.98, "volume_Å3_per_atom": 11.43, "magnetic_order": "antiferromagnetic", "kind_of_order_is_decided_in_this_method": true, "net_moment_μB_per_formula_unit": 0.0, "dimensions_of_bonding": 3, "is_polar": false, "nearest_neighbours_Å": {"H–O": 0.98, "C–O": 1.25, "P–O": 1.53, "Mn–O": 2.11}, "neighbours": {"Mn1": "6 O at 2.11 to 2.27 Å [MnO₆ octahedron, angles 78 to 109°]", "Mn2": "6 O (5 at 2.11 to 2.21 and 1 at 2.51 Å) [MnO₆ octahedron, uneven bonds, angles 74 to 128°; 1 more O at 3.01 Å]", "H1 and H2": "1 O at 0.98 to 0.99 Å, facing 1 O at 1.77 to 1.81 Å (O–H···O 164 to 170°)", "C": "2 O at 1.25 and 1.26 Å (126° apart) and 1 C at 1.55 Å", "P": "4 O (1 at 1.53, 1 at 1.54 and 2 at 1.55 Å)", "O1, O2 and O3": "1 P at 1.54 to 1.55 Å and 2 Mn at 2.11 to 2.20 Å", "O4": "1 P at 1.53 Å and 1 Mn at 2.13 Å (P–O–Mn 129°)", "O5": "2 H at 0.98 and 0.99 Å (106° apart) and 2 Mn at 2.27 and 2.51 Å (Mn–O–Mn 89°)", "O6": "1 C at 1.25 Å and 2 Mn at 2.21 and 2.24 Å", "O7": "1 C at 1.26 Å and 1 Mn at 2.19 Å (C–O–Mn 114°)"}, "shortest_distances_of_other_pairs_Å": {"Mn–Mn": 3.25}, "lowest_mixture_of_other_formulas": [{"formula": "Mn5(HPO4)2(PO4)2·4H2O", "space_group": "C2/c", "share_of_atoms": 0.55, "formation_energy_eV_per_atom": -1.928, "structure_is_from": "the Materials Project"}, {"formula": "MnCO3", "space_group": "R-3c", "share_of_atoms": 0.288, "formation_energy_eV_per_atom": -1.842, "structure_is_from": "the Materials Project"}, {"formula": "Mn7(HPO4)4(PO4)2", "space_group": "P-1", "share_of_atoms": 0.105, "formation_energy_eV_per_atom": -2.241, "structure_is_from": "the Materials Project"}, {"formula": "Mn6(PO4)4·H2O", "space_group": "Cc", "share_of_atoms": 0.037, "formation_energy_eV_per_atom": -2.279, "structure_is_from": "the Materials Project"}, {"formula": "C", "share_of_atoms": 0.019}], "energy_above_that_mixture_meV_per_atom": 39}, "measured": ["Measured at an unlisted temperature: a = 10.276 Å, b = 6.522 Å, c = 10.070 Å and β = 116.93° (Zheng et al., Acta Crystallographica E, 2009; COD 2221794). The relaxed volume is 1.2% smaller. In the measured cell, the relaxed fractional coordinates put every atom but H within 0.06 Å of its measured place, and every H within 0.16 Å. A measured place of H is often rough, above all where it was found with X-rays, which hardly see H and put it too near the atom that it is bonded to.", "The calculation began from the structure of COD 7009373 (Lethbridge et al., Journal of the Chemical Society, Dalton Transactions, 2000, doi:10.1039/b000449i).", "Measured: volume 11.57 Å³/atom (296 K, diffraction)."], "structure": {"cell": {"a": 10.167, "b": 6.496, "c": 10.046, "beta": 116.4}, "sites": [["Mn", "4e", 0.115, 0.1471, 0.4728], ["Mn", "4e", 0.2353, 0.5212, 0.7317], ["H", "4e", 0.2595, 0.0272, 0.7708], ["H", "4e", 0.3756, 0.1182, 0.7234], ["C", "4e", 0.4587, 0.046, 0.5418], ["P", "4e", 0.1042, 0.6513, 0.3947], ["O", "4e", 0.0434, 0.097, 0.2385], ["O", "4e", 0.0799, 0.6736, 0.9863], ["O", "4e", 0.1598, 0.0349, 0.0025], ["O", "4e", 0.2163, 0.7038, 0.3373], ["O", "4e", 0.2776, 0.1424, 0.7168], ["O", "4e", 0.3278, 0.0949, 0.4629], ["O", "4e", 0.4725, 0.5648, 0.8195]], "relaxed_in": "r²SCAN+U+rVV10 (U = 1.7 eV on Mn)", "before_relaxation": {"source": "a measured one from the Crystallography Open Database", "space_group": "P-1", "cell": {"a": 6.524, "b": 10.08, "c": 10.273, "alpha": 116.83, "beta": 91, "gamma": 91}, "sites": [["Mn", "2i", 0.0257, 0.2326, 0.2343], ["Mn", "2i", 0.1466, 0.5269, 0.8838], ["Mn", "2i", 0.3534, 0.0269, 0.8838], ["Mn", "2i", 0.4743, 0.7326, 0.2343], ["H", "2i", 0.065, 0.218, 0.723], ["H", "2i", 0.117, 0.278, 0.632], ["H", "2i", 0.383, 0.778, 0.632], ["H", "2i", 0.435, 0.718, 0.723], ["C", "2i", 0.0468, 0.4575, 0.5402], ["C", "2i", 0.4532, 0.9575, 0.5402], ["P", "2i", 0.1513, 0.8946, 0.1012], ["P", "2i", 0.3487, 0.3946, 0.1012], ["O", "2i", 0.0337, 0.9975, 0.8434], ["O", "2i", 0.0688, 0.3196, 0.4691], ["O", "2i", 0.091, 0.5365, 0.6718], ["O", "2i", 0.0985, 0.7607, 0.954], ["O", "2i", 0.1429, 0.2833, 0.7221], ["O", "2i", 0.1738, 0.4861, 0.0781], ["O", "2i", 0.203, 0.8375, 0.2119], ["O", "2i", 0.297, 0.3375, 0.2119], ["O", "2i", 0.3262, 0.9861, 0.0781], ["O", "2i", 0.3571, 0.7833, 0.7221], ["O", "2i", 0.4015, 0.2607, 0.954], ["O", "2i", 0.409, 0.0365, 0.6718], ["O", "2i", 0.4312, 0.8196, 0.4691], ["O", "2i", 0.4663, 0.4975, 0.8434]]}}, "notes_on_the_results": {"notes": ["DFT reaches this structure both by itself and after a learned potential has taken the relaxation's first steps. No distortion of lower symmetry was looked for, except any that an order of spins or orbitals brings, so the crystal may be unstable against one.", "The crystal's relaxation began in space group P-1 with 52 atoms in the primitive cell, and ended within 0.03 Å of the higher symmetry of space group P2_1/c.", "Through its 6 O, Mn1 shares edges with 3 Mn, and corners with 4 P. Through its 6 O, Mn2 shares edges with 2 Mn, and corners with 3 P. Through its 4 O, P shares corners with 7 Mn. That count leaves out C.", "The formation energy is relative to Mn's fitted energy, H₂ molecules, graphite, black P (measured enthalpies usually start from red P or else from white P, which lies higher) and O₂'s fitted energy.", "No other structure of this formula was found to lie lower.", "The relaxed crystal is itself among the listed phases, one from the Materials Project, and the Materials Project or the COD lists a sample in its space group.", "Occupations of the d shells' natural orbitals, out of 1 for each spin, with U = 1.7 eV on Mn: Mn2, majority 1.00 × 3, 0.99 × 2 and minority 0.09, 0.06, 0.03 × 2, 0.02; Mn1, majority 1.00 × 3, 0.99 × 2 and minority 0.09, 0.07, 0.02 × 3.", "The band gap is indirect, from the zone-boundary point k = (0, 0.5, 0) to Γ. The least direct gap lies at a point near k = (0, 0.5, 0.33). Here k is in the reciprocal axes of the conventional cell."]}, "run_times": {"relaxation_and_ground_state": ["The learned potential PET-OMat, first guess at the structure, which DFT may not use (52 atoms): 26 s on 4 vCPUs (AMD EPYC).", "r²SCAN+U+rVV10 single point, 58 runs (spin-polarised): from 6 s (52 atoms, 12 k-points, light settings) to 28 s (52 atoms, 24 k-points) on 16 vCPUs (AMD EPYC), summing to 17 min.", "r²SCAN+U+rVV10 relaxation, 10 runs (spin-polarised): from 35 s (52 atoms, 12 k-points, 7 steps) to 2.4 min (52 atoms, 72 k-points, 2 steps) on 16 vCPUs (AMD EPYC), summing to 14 min.", "r²SCAN+U+rVV10 single point with band energies, 2 runs (52 atoms, 72 k-points, spin-polarised): 2.1 min (bands at 23 k-points) and 3.3 min (bands at 81 k-points) on 16 vCPUs (AMD EPYC).", "Together these used 9.7 vCPU-hours."]}}